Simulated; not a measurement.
{"formula": "Ca2Ag3AsO6", "space_group": "C2/m", "property": "band gap under pressure", "method": {"name": "r²SCAN, from cells of slightly less and more volume with the shape and atoms relaxed, at 0 K", "program": "dft", "known_error": "In our tests of r²SCAN on nine mostly stiff crystals without moments, the gap's dE/d ln V was on average 1.0 eV from the measured one and its dE/dP 7 meV per GPa, though a soft crystal's error per GPa can be many times that."}, "notes": ["The remaining notes are on the crystal's structure and ground state.", "r²SCAN puts Cu's and Ag's filled d levels too high, so such a compound's gap is typically 0.8 to 1.5 eV too narrow, and can close."], "structure": {"cell": {"a": 5.698, "b": 9.957, "c": 6.441, "beta": 108.19}, "sites": [["Ag", "2a", 0, 0, 0], ["Ag", "4g", 0, 0.3586, 0], ["Ca", "4h", 0, 0.1669, 0.5], ["As", "2d", 0, 0.5, 0.5], ["O", "4i", 0.1678, 0, 0.3358], ["O", "8j", 0.078, 0.3629, 0.336]], "relaxed_in": "r²SCAN", "starting_structure": "a calculated one from the Alexandria database"}, "values": {"gap_slope_with_pressure_meV_per_GPa": 20.5, "gap_slope_with_log_volume_eV": -2.08, "least_direct_gap_slope_with_log_volume_eV": -1.61, "hydrostatic_bulk_modulus_GPa": 101}, "ground_state": {"method": "r²SCAN", "program": "dft", "energy_above_hull_meV_per_atom": 62, "band_gap_eV": 1.38, "magnetic_order": "none"}, "notes_on_the_results": {"notes": ["With 2% less and more volume (steps of 0.02 in ln V), and the shape and atoms relaxed, the pressure changes by +2.11 and −1.94 GPa, which is a bulk modulus of 101 GPa. Each 1% of volume changes a by 0.37%, b by 0.46% and c by 0.15%, and the angles too.", "The r²SCAN gap changes by +41 meV when squeezed and by −42 meV when stretched, so dE/d ln V is −2.08 eV and dE/dP is 20.5 meV per GPa.", "The least direct gap changes by +32 meV when squeezed and by −32 meV when stretched, so its dE/d ln V is −1.61 eV and its dE/dP is 15.9 meV per GPa."]}, "run_times": {"this_property": ["r²SCAN relaxation in a fixed cell, 7 runs (12 atoms, 240 k-points): from 12 s (2 steps) to 29 s (4 steps) on 16 vCPUs (Intel Xeon), summing to 2.5 min.", "r²SCAN single point with band energies, 3 runs (12 atoms): from 21 s (4×4×4 k-mesh, bands at 59 k-points) to 36 s (4×4×4 k-mesh, bands at 75 k-points) on 4 vCPUs (Intel Xeon), summing to 89 s.", "Together these used 46 vCPU-minutes."]}}